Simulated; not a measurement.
{"formula": "Ce2(C3H2O6)3·6H2O", "space_group": "R32", "property": "band gap and magnetic moments under pressure", "method": {"name": "r²SCAN+rVV10, from cells of slightly less and more volume with the shape and atoms relaxed, at 0 K", "program": "dft", "known_error": "In our tests of r²SCAN on nine mostly stiff crystals without moments, the gap's dE/d ln V was on average 1.0 eV from the measured one and its dE/dP 7 meV per GPa, though a soft crystal's error per GPa can be many times that, and those tests say nothing of a magnet's slopes."}, "notes": ["The remaining notes are on the crystal's structure and ground state.", "r²SCAN leaves the 4f electron of trivalent Ce at the Fermi level, which can make an insulator a metal. A partly filled 4f shell has several states in r²SCAN, and a calculation can end in one that is up to 0.1 eV per atom above the lowest.", "r²SCAN+rVV10 can choose the wrong magnetic order, or give one to a crystal that really has none."], "caution": "Some of these results are doubtful; see the notes after them.", "values": {"gap_slope_with_pressure_meV_per_GPa": null, "gap_slope_with_log_volume_eV": null, "least_direct_gap_slope_with_log_volume_eV": null, "log_moment_slope_with_log_volume": null, "hydrostatic_bulk_modulus_GPa": null}, "structure": {"cell": {"a": 9.699, "c": 20.828}, "sites": [["Ce", "6c", 0, 0, 0.2284], ["H", "18f", 0.0243, 0.8326, 0.6466], ["H", "18f", 0.0922, 0.8434, 0.8749], ["H", "18f", 0.0712, 0.5715, 0.785], ["C", "9d", 0.4625, 0, 0], ["C", "18f", 0.0198, 0.3082, 0.3923], ["O", "18f", 0.0084, 0.8267, 0.1451], ["O", "18f", 0.0356, 0.2744, 0.7606], ["O", "18f", 0.0568, 0.492, 0.2674], ["O", "18f", 0.058, 0.8577, 0.3187]], "relaxed_in": "r²SCAN+rVV10", "starting_structure": "a measured one from the Crystallography Open Database"}, "ground_state": {"method": "r²SCAN+rVV10", "program": "dft", "energy_above_hull_meV_per_atom": 72, "band_gap_eV": 1.11, "magnetic_order": "antiferromagnetic", "kind_of_order_is_decided_in_this_method": false}, "notes_on_the_results": {"notes": ["Those differ slightly, which adds to the error of any difference between the runs, and can by itself fail a check.", "Under pressure the energy jumps in a strained cell, as it does where the electrons end in another state, so the numbers that follow may be far off, and don't count as results. With 2% less and more volume (steps of 0.02 in ln V), and the shape and atoms relaxed, in the same magnetic order, the pressure changes by +0.80 and −0.75 GPa, which is a bulk modulus of 38.7 GPa. Each 1% of volume changes a by 0.18% and c by 0.63%. The r²SCAN+rVV10 gap falls under 0.05 eV, which counts as none, when squeezed, so no slope is given. From the squeezed cell to the stretched one, the conduction bands begin −0.003, 1.105 and 1.105 eV above the top of the valence bands. The moments are too weak for a slope, at 0.041 μB per atom. From the squeezed cell to the stretched one, the integral of the spin density's size is 0.040, 0.041 and 0.041 μB per atom.", "The remaining notes are on the crystal's structure and ground state.", "The magnetic order is undecided, since the states that were compared may fill their orbitals differently.", "Beside the open 4f shell of trivalent Ce, the gap in r²SCAN+rVV10 usually opens at the 4f levels, and one of this size was typically a third of HSE06's in our tests."]}, "run_times": {"this_property": ["r²SCAN+rVV10 relaxation in a fixed cell, 5 runs (53 atoms, 80 k-points, spin-polarised): from 4.3 min (1 step) to 15 min (9 steps) on 16 vCPUs (AMD EPYC), summing to 42 min.", "r²SCAN+rVV10 relaxation in a fixed cell, 2 runs (53 atoms, 80 k-points, spin-polarised): 10 min (6 steps) and 16 min (10 steps) on 32 vCPUs (Intel Xeon).", "r²SCAN+rVV10 relaxation in a fixed cell, with its SCF unconverged, 2 runs (53 atoms, 80 k-points, spin-polarised): 6.7 to 8.0 min each on 16 vCPUs (AMD EPYC).", "r²SCAN+rVV10 single point with band energies, 4 runs (53 atoms, 80 k-points, bands at 30 k-points, spin-polarised): 77 to 99 s each on 16 vCPUs, summing to 5.7 min.", "r²SCAN+rVV10 single point with band energies (53 atoms, 80 k-points, bands at 30 k-points, spin-polarised): 7.5 min on 16 vCPUs (AMD EPYC).", "Together these used 33 vCPU-hours."]}}